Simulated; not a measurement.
{"material": "amorphous SiO₂/largely crystalline HfO₂ with an oxide layer of 75% Sc and 25% Al", "family": "dipole layers between amorphous silica and largely crystalline hafnia", "design": {"dopant": "Sc", "codopant": "Al", "share": 25}, "added_cations_1e14_per_cm2": {"Al": 1.81, "Sc": 5.44}, "method": "Learned potentials made this structure. NEP89 quenched the two films, and PET-MAD relaxed them, and then, with every mass set to 25 u, melted the middle of the stack at 5000 K, held it at 3200 K for 4.5 ps, cooled it to 1400 K in 9 ps and then to 100 K, and relaxed it. r²SCAN at 500 eV (PAW, Γ point, dipole correction) then relaxed it for up to 12 steps, towards 0.12 eV/Å. Atoms tagged 0 stayed where the potentials put them, and those tagged 2 moved as one body. The undoped stacks' and crystalline oxides' values were calculated beforehand in the DFT code, with the same PAW files. A threshold shift is the vacuum step of a blank, which is the same stack with a layer of HfO₂, less this stack's.", "check_against_measurements": "This method missed its check: for six elements, differences between mean shifts were 0.32 V off, where 0.25 was allowed and predicting no change gives 0.44. That supports a large change's direction, and not its size. The other quantities are unchecked. Measured with Al alone, in other stacks: +40 mV for each 10¹⁴/cm² (Suarez-Segovia et al., IEEE Electron Device Letters), and +0.12 V for 0.56 nm of its oxide (Zheng et al., IEEE Transactions on Electron Devices, 2022). Measured with Sc alone, in other stacks: −0.05 V for a whole film of its oxide, with fixed charge taken out (Adachi et al., ECS Transactions 11(4), 157, 2007).", "limits": "There is no silicon channel, gate metal or fixed charge, and the layer was put at the interface by hand. The potentials have no explicit long-range electrostatics. PET-MAD's energies favour large dipoles more than r²SCAN's do, so it probably exaggerates differences between layers. The slab's free faces can set its gap. The melt's height is fixed by an assumed volume for each oxide, which the added thickness mostly repeats.", "note": "This is one small glass. Its step scatters from glass to glass by 0.6 to 1.2 V, depending on the layer, so only the mean of many is a prediction. A state's shares are as the DFT code divides it among the atoms, and another division would give other shares.", "zero_of_the_shifts": "The blank only adds HfO₂ to HfO₂, which should shift nothing, yet its vacuum step lies 0.26 ± 0.05 V from that of the stack with no layer, for an unknown cause. So the zero of these shifts is unsure by about that much, and those from the blank were mostly more negative than the measured ones. This layer's mean shift is negative from the blank and positive from the stack with no layer, so the calculation doesn't show which way it moves a threshold.", "threshold_shift_of_all_cells_V": {"mean": -0.063, "standard_error": 0.067, "cells": 127, "mean_from_the_stack_with_no_layer": 0.198}, "r2SCAN": {"vacuum_step_hafnia_less_silica_eV": -1.661, "slab_gap_eV": 3.966, "highest_filled_state_shares": {"Si": 0.0, "O": 0.96, "Hf": 0.04, "Sc": 0.0, "Al": 0.0}, "lowest_empty_state_shares": {"Si": 0.0, "O": 0.3, "Hf": 0.29, "Sc": 0.41, "Al": 0.0}, "threshold_shift_V": 0.288, "largest_force_left_eV_per_angstrom": 0.082, "dopants": {"Al": {"effective_coordination_number": 3.87, "oxygen_bond_angstrom": 1.761, "share_of_its_oxygens_on_Si": 0.88, "share_of_its_oxygens_on_Hf": 0.38}, "Sc": {"effective_coordination_number": 5.09, "oxygen_bond_angstrom": 2.094, "share_of_its_oxygens_on_Si": 0.33, "share_of_its_oxygens_on_Hf": 0.85}}, "Si_O_Si_bridges": 39, "oxygens_on_one_Si": 18, "O_O_bonds": 0}, "structure_from_the_learned_potentials": {"cell_angstrom": [10.5, 10.5, 29.0], "elements": "Si Si Si O Si O Si O O O O Si Si Si Si O O Si O Si Si O O Si O Si O O Si O O Si O Si O Si Si O Si Si Si O O O O O O O O Si O O O O Si O O O O O O O O O O O O O O O O O O Hf Hf O O O O O O O O O Hf O O O O O O O O Hf O O O Hf O Hf O O Hf O Hf Hf Hf O O O Hf O O Hf Hf O O Hf O O Hf Hf O O O Hf Hf O O Hf Hf O Hf O O O O Hf Hf O O Hf O O O O O Sc O O Sc Sc Sc O O O Al Sc Al Sc O O O O", "tags": "10111100011101110101110110100110100001000111000001010100100100000101011121111211211122212221211122121122112222222211222211212111121121211212122111111111111111111111", "positions_angstrom": [[2.947, 7.278, 11.347], [4.583, 10.281, 6.349], [5.886, 7.978, 11.217], [0.748, 0.395, 11.104], [9.84, 9.232, 13.696], [8.286, 3.914, 10.292], [7.96, 3.932, 8.735], [3.571, 0.845, 5.591], [2.392, 4.998, 7.853], [1.98, 3.249, 12.972], [6.062, 6.959, 9.929], [6.0, 4.364, 12.897], [2.43, 1.911, 6.108], [2.243, 10.327, 11.158], [5.448, 2.613, 10.63], [2.986, 0.612, 9.991], [4.439, 0.126, 7.952], [0.513, 3.763, 13.355], [9.932, 1.533, 7.608], [8.738, 4.903, 11.475], [9.831, 10.176, 10.902], [4.432, 7.612, 11.838], [4.771, 2.489, 9.13], [2.191, 8.113, 16.658], [6.822, 1.798, 10.816], [3.667, 1.329, 8.754], [3.096, 6.426, 9.975], [2.744, 3.464, 5.68], [8.448, 7.494, 6.906], [6.829, 7.911, 12.568], [2.82, 0.205, 12.634], [3.612, 7.319, 6.636], [2.262, 8.727, 11.005], [7.721, 10.218, 6.168], [0.664, 5.128, 5.988], [2.115, 6.365, 8.685], [6.062, 6.389, 8.375], [10.227, 2.682, 14.304], [2.249, 4.91, 6.228], [8.604, 1.15, 8.461], [9.87, 1.815, 6.004], [2.162, 6.557, 12.547], [10.054, 8.678, 10.387], [8.956, 6.346, 10.712], [9.361, 3.34, 5.666], [0.924, 1.578, 5.539], [7.606, 2.42, 8.276], [9.434, 7.773, 8.184], [8.337, 8.736, 5.866], [9.846, 7.262, 9.674], [4.711, 6.505, 7.515], [4.613, 1.607, 11.642], [7.852, 10.403, 7.78], [9.195, 9.989, 12.382], [9.651, 4.77, 6.41], [9.295, 4.494, 7.983], [0.669, 6.399, 9.388], [6.132, 10.405, 5.822], [3.072, 6.178, 5.58], [7.557, 4.81, 12.62], [4.128, 8.732, 6.05], [7.008, 7.414, 7.6], [8.808, 6.131, 6.076], [6.715, 4.896, 8.364], [2.352, 7.602, 7.646], [0.571, 10.085, 14.373], [8.712, 0.802, 5.424], [9.56, 10.388, 17.419], [2.51, 1.845, 7.735], [9.002, 0.648, 9.937], [5.372, 4.062, 11.386], [10.117, 4.322, 12.108], [8.627, 1.664, 23.502], [0.23, 6.147, 18.43], [3.251, 1.16, 16.96], [9.914, 4.734, 19.78], [5.064, 2.24, 16.846], [8.596, 3.415, 21.548], [0.79, 7.7, 17.26], [5.652, 3.013, 13.811], [0.942, 8.65, 23.576], [2.008, 6.287, 19.215], [6.289, 7.377, 15.81], [8.133, 2.015, 15.58], [4.751, 5.152, 22.032], [8.63, 8.657, 23.512], [8.594, 10.404, 21.556], [2.299, 7.331, 15.15], [5.871, 3.406, 21.736], [3.381, 1.657, 23.514], [8.599, 6.915, 21.546], [6.283, 0.277, 13.474], [0.626, 6.909, 21.746], [0.815, 2.842, 18.363], [10.136, 1.71, 19.792], [6.034, 7.045, 18.538], [3.382, 8.648, 23.502], [7.34, 6.906, 23.128], [9.286, 2.936, 17.701], [10.006, 5.161, 22.033], [8.635, 6.541, 18.202], [8.621, 9.45, 14.767], [7.335, 3.41, 23.128], [3.347, 6.886, 21.554], [7.755, 7.486, 19.603], [9.018, 10.469, 19.216], [10.007, 8.656, 22.045], [3.341, 10.409, 21.557], [3.342, 3.397, 21.548], [3.38, 5.144, 23.508], [10.007, 1.658, 22.04], [0.94, 1.659, 23.57], [0.937, 5.158, 23.566], [7.338, 10.408, 23.136], [3.875, 6.866, 19.391], [1.093, 1.652, 16.822], [0.619, 3.408, 21.75], [2.091, 10.404, 23.146], [6.191, 8.654, 23.56], [0.62, 10.406, 21.762], [8.314, 3.219, 19.429], [6.651, 8.926, 14.286], [6.186, 5.157, 23.557], [4.884, 1.856, 19.912], [8.627, 5.165, 23.499], [9.481, 3.814, 15.85], [4.488, 6.548, 15.165], [4.474, 10.364, 17.972], [4.518, 8.593, 14.554], [2.09, 6.9, 23.139], [5.653, 0.112, 19.553], [7.19, 9.328, 18.857], [4.75, 1.658, 22.038], [4.584, 5.116, 19.868], [6.188, 1.663, 23.561], [8.027, 4.984, 15.742], [4.735, 8.712, 19.981], [4.758, 8.652, 22.035], [6.249, 1.575, 15.279], [5.866, 10.407, 21.752], [3.63, 7.641, 17.351], [2.091, 3.404, 23.137], [5.872, 6.902, 21.737], [6.81, 4.141, 18.601], [5.939, 9.533, 10.792], [2.837, 2.713, 18.324], [4.864, 5.25, 16.629], [5.595, 8.725, 17.254], [5.164, 5.529, 13.66], [3.622, 1.08, 14.965], [4.79, 3.477, 18.617], [9.842, 0.681, 15.706], [3.532, 2.121, 13.21], [0.502, 5.048, 14.43], [9.535, 8.597, 19.885], [10.298, 7.716, 13.531], [1.086, 6.636, 13.899], [6.793, 5.658, 17.121], [6.1, 0.477, 11.718], [2.814, 9.717, 14.364], [6.3, 10.167, 16.007], [2.4, 9.708, 16.403], [0.551, 4.588, 17.23], [7.447, 1.328, 19.402]]}, "structure_after_r2SCAN": {"cell_angstrom": [10.5, 10.5, 29.0], "elements": "Si Si Si O Si O Si O O O O Si Si Si Si O O Si O Si Si O O Si O Si O O Si O O Si O Si O Si Si O Si Si Si O O O O O O O O Si O O O O Si O O O O O O O O O O O O O O O O O O Hf Hf O O O O O O O O O Hf O O O O O O O O Hf O O O Hf O Hf O O Hf O Hf Hf Hf O O O Hf O O Hf Hf O O Hf O O Hf Hf O O O Hf Hf O O Hf Hf O Hf O O O O Hf Hf O O Hf O O O O O Sc O O Sc Sc Sc O O O Al Sc Al Sc O O O O", "tags": "10111100011101110101110110100110100001000111000001010100100100000101011121111211211122212221211122121122112222222211222211212111121121211212122111111111111111111111", "positions_angstrom": [[2.954, 7.297, 11.336], [4.583, 10.281, 6.349], [5.885, 8.012, 11.194], [0.725, 0.408, 11.113], [9.807, 9.225, 13.644], [8.29, 3.923, 10.29], [7.96, 3.932, 8.735], [3.571, 0.845, 5.591], [2.392, 4.998, 7.853], [2.002, 3.344, 12.925], [6.054, 6.973, 9.924], [5.985, 4.422, 12.843], [2.43, 1.911, 6.108], [2.219, 10.34, 11.139], [5.456, 2.643, 10.61], [2.968, 0.604, 9.971], [4.439, 0.126, 7.952], [0.523, 3.811, 13.305], [9.932, 1.533, 7.608], [8.729, 4.939, 11.448], [9.819, 10.177, 10.886], [4.43, 7.661, 11.822], [4.771, 2.489, 9.13], [2.106, 8.223, 16.568], [6.832, 1.845, 10.825], [3.667, 1.329, 8.754], [3.097, 6.441, 9.971], [2.744, 3.464, 5.68], [8.448, 7.494, 6.906], [6.819, 7.946, 12.549], [2.814, 0.265, 12.588], [3.612, 7.319, 6.636], [2.241, 8.736, 11.017], [7.721, 10.218, 6.168], [0.664, 5.128, 5.988], [2.115, 6.365, 8.685], [6.062, 6.389, 8.375], [10.243, 2.715, 14.232], [2.249, 4.91, 6.228], [8.604, 1.15, 8.461], [9.87, 1.815, 6.004], [2.191, 6.562, 12.542], [10.085, 8.691, 10.367], [8.937, 6.377, 10.685], [9.361, 3.34, 5.666], [0.924, 1.578, 5.539], [7.606, 2.42, 8.276], [9.434, 7.773, 8.184], [8.337, 8.736, 5.866], [9.855, 7.275, 9.665], [4.711, 6.505, 7.515], [4.612, 1.629, 11.598], [7.852, 10.403, 7.78], [9.144, 9.979, 12.343], [9.651, 4.77, 6.41], [9.295, 4.494, 7.983], [0.672, 6.397, 9.393], [6.132, 10.405, 5.822], [3.072, 6.178, 5.58], [7.545, 4.863, 12.589], [4.128, 8.732, 6.05], [7.008, 7.414, 7.6], [8.808, 6.131, 6.076], [6.715, 4.896, 8.364], [2.352, 7.602, 7.646], [0.547, 10.096, 14.269], [8.712, 0.802, 5.424], [9.498, 10.57, 17.304], [2.51, 1.845, 7.735], [8.986, 0.649, 9.934], [5.367, 4.104, 11.335], [10.116, 4.377, 12.075], [8.485, 1.838, 23.375], [0.137, 6.268, 18.311], [3.204, 1.276, 16.848], [9.755, 4.95, 19.69], [5.034, 2.341, 16.744], [8.455, 3.589, 21.42], [0.688, 7.819, 17.132], [5.638, 3.071, 13.748], [0.8, 8.824, 23.448], [1.9, 6.435, 19.107], [6.222, 7.453, 15.733], [8.119, 2.1, 15.474], [4.609, 5.326, 21.905], [8.488, 8.831, 23.384], [8.452, 10.578, 21.428], [2.248, 7.422, 15.079], [5.729, 3.58, 21.608], [3.239, 1.831, 23.387], [8.458, 7.089, 21.419], [6.271, 0.328, 13.438], [0.485, 7.083, 21.619], [0.751, 2.932, 18.228], [10.035, 1.866, 19.678], [5.946, 7.181, 18.438], [3.24, 8.822, 23.375], [7.199, 7.08, 23.001], [9.223, 3.09, 17.599], [9.865, 5.335, 21.906], [8.545, 6.724, 18.065], [8.608, 9.45, 14.73], [7.193, 3.584, 23.001], [3.206, 7.06, 21.427], [7.663, 7.647, 19.472], [8.913, 10.625, 19.08], [9.865, 8.83, 21.918], [3.199, 10.583, 21.43], [3.2, 3.571, 21.421], [3.238, 5.318, 23.381], [9.866, 1.832, 21.913], [0.798, 1.833, 23.443], [0.796, 5.332, 23.439], [7.196, 10.582, 23.009], [3.769, 7.021, 19.292], [1.034, 1.753, 16.689], [0.477, 3.582, 21.622], [1.95, 10.578, 23.018], [6.05, 8.828, 23.432], [0.478, 10.58, 21.635], [8.231, 3.383, 19.305], [6.648, 8.982, 14.249], [6.044, 5.331, 23.43], [4.781, 2.019, 19.776], [8.486, 5.339, 23.372], [9.431, 3.905, 15.738], [4.427, 6.622, 15.074], [4.401, 10.492, 17.854], [4.484, 8.684, 14.523], [1.948, 7.074, 23.012], [5.576, 0.29, 19.433], [7.097, 9.487, 18.734], [4.608, 1.832, 21.911], [4.47, 5.267, 19.739], [6.046, 1.837, 23.434], [7.999, 5.09, 15.648], [4.639, 8.879, 19.854], [4.616, 8.826, 21.908], [6.239, 1.638, 15.21], [5.724, 10.581, 21.624], [3.534, 7.759, 17.271], [1.949, 3.578, 23.01], [5.731, 7.076, 21.61], [6.727, 4.294, 18.486], [5.943, 9.566, 10.771], [2.767, 2.847, 18.17], [4.79, 5.346, 16.553], [5.493, 8.844, 17.167], [5.141, 5.585, 13.595], [3.606, 1.145, 14.881], [4.706, 3.648, 18.451], [9.854, 0.778, 15.558], [3.534, 2.181, 13.143], [0.495, 5.087, 14.387], [9.434, 8.769, 19.772], [10.261, 7.713, 13.458], [1.066, 6.676, 13.846], [6.752, 5.8, 17.016], [6.096, 0.512, 11.688], [2.795, 9.786, 14.298], [6.292, 10.245, 15.956], [2.322, 9.816, 16.319], [0.495, 4.699, 17.14], [7.357, 1.503, 19.274]]}, "run_times": ["melt and quench of 2 cells with the learned potential PET-MAD, 64 runs (164 atoms): 2,057 to 5,938 s each on 4 vCPUs (AMD EPYC, Intel Xeon).", "r²SCAN relaxation, 128 runs (164 atoms): 103 to 852 s each on 16 vCPUs (AMD EPYC, Intel Xeon).", "HSE06 single point, 4 runs (164 atoms): 403 to 654 s each on 16 vCPUs (AMD EPYC)."]}